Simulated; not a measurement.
{"formula": "ZrCoPt2", "space_group": "P4/mmm", "property": "orbital make-up of the electronic states", "method": {"name": "r²SCAN, with Löwdin's projections of the states", "program": "our DFT code", "known_error": "In our tests on 61 crystals, our DFT code and VASP agreed within 0.05 eV on a centre and 1 point on a share nine times in ten, but another choice of orbitals often changes a share by 10 to 60% of itself, and typically moves a centre by 0.1 eV, or by 0.3 for an early metal's d and 0.7 for a metal's p."}, "notes": ["Our DFT code projects the states on free atoms' orbitals, made orthogonal by Löwdin's method, and our own script averages over energy, so counts and shares are approximate.", "A shell's centre is the mean energy of the middle 80% of its filled states, over all its element's atoms, and its marks are the means around their 10% and 90% points. Its count includes its share of the bonds, so a formally empty shell has one too.", "Energies are from the Fermi level, and states are counted down to −12 eV, or −17 for Zr 4d. A shell may have gaps between its marks, so its centre is a mean and needn't be a level. Weight in a distant band can pull a mark far out, and the centre too.", "Densities of states are of both spins, and are converged to about 5%, except beside narrow peaks and in dips. Those at the Fermi level are averaged over about 0.1 eV, so beside a steep edge they take in its tail.", "The rest of the states lies in shells that aren't named, such as most elements' outer s, or in no orbital, as between the atoms. Most metals' empty p shells aren't projected on, so their neighbours' counts and shares take in part of that weight.", "These states are calculated without spin–orbit coupling, which would split Pt 5d.", "The remaining notes are on the crystal's structure and ground state.", "r²SCAN puts the magnetic metals Cr, Fe and Co too low in energy beside many of their compounds, so one that has been made can seem unstable, most of all where that element is among its competing phases.", "r²SCAN can give a metal moments that are too large, or that the real one lacks, and can choose the wrong order."], "structure": {"cell": {"a": 3.944, "c": 3.947}, "sites": [["Zr", "1a", 0, 0, 0], ["Co", "1c", 0.5, 0.5, 0], ["Pt", "2e", 0, 0.5, 0.5]], "relaxed_in": "r²SCAN", "starting_structure": "a calculated one from the Alexandria database"}, "values": {"filled_shells": {"Zr 4d": {"electrons_per_atom": 3.0, "centre_eV": -3.6, "lower_mark_eV": -6.3, "upper_mark_eV": -0.8}, "Co 3d": {"electrons_per_atom": 7.8, "centre_eV": -2.15, "lower_mark_eV": -4.3, "upper_mark_eV": -0.8}, "Pt 5d": {"electrons_per_atom": 8.9, "centre_eV": -4.16, "lower_mark_eV": -6.0, "upper_mark_eV": -2.0}}, "states_at_the_fermi_level_per_eV_per_atom": 0.26, "mean_states_per_eV_per_atom_in_ranges_from_the_fermi_level": {"−1.5 to 0 eV": 0.74, "−0.3 to 0 eV": 0.18, "0 to 0.3 eV": 0.28, "0 to 1.5 eV": 0.69}, "shares_at_the_fermi_level_percent": {"Co 3d": 45, "Pt 5d": 24, "Zr 4d": 18, "the rest": 13}, "states_at_the_fermi_level_per_eV_per_atom_of_its_element": {"Zr 4d": 0.18, "Co 3d": 0.46, "Pt 5d": 0.12}}, "ground_state": {"method": "r²SCAN", "program": "our DFT code", "energy_above_hull_meV_per_atom": 51, "magnetic_order": "antiferromagnetic"}, "notes_on_the_results": {"notes": ["Within 1.5 eV of the Fermi level the density of states, per eV and atom and averaged over about 0.1 eV, is highest (1.50) at the upper end of that range. Within 1.5 eV of the Fermi level it is lowest (0.15) at −0.15 eV."]}, "run_times": {"this_property": ["Our DFT code, r²SCAN single point with density of states (8 atoms, 405 k-points, 2,601-point k-mesh for the density of states, spin-polarised): 22 s on 16 vCPUs (AMD EPYC)."]}}